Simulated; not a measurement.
{"formula": "BaCa2LaRu", "space_group": "P4/mmm", "property": "electric field gradients and quadrupole couplings", "method": {"name": "r²SCAN", "program": "dft", "known_error": "In our tests on 74 crystals, none a known magnet or with a U, 83 quadrupole couplings lay typically 10% from the measured ones, but small ones can be far off, and in four salts with nearly degenerate d orbitals Fe's Mössbauer splittings were mostly 1.6 to 3 times too large."}, "notes": ["The gradients are for atoms at rest. Vzz is the tensor's principal value of largest size. A coupling is the size of eQVzz/h, for the isotope's tabulated quadrupole moment Q (Stone, IAEA, INDC(NDS)-0833, 2021).", "The gradients are those of the magnetic state, whose order, uneven filling of the orbitals or slight distortion can give a site a gradient or an asymmetry that the structure's symmetry forbids. Where it makes a site's atoms differ, the largest is given. An NQR line leaves out the hyperfine field of that order, which would split it.", "The remaining notes are on the crystal's structure and ground state.", "r²SCAN can give a metal moments that are too large, or that the real one lacks, and can choose the wrong order."], "caution": "Some of these results are doubtful; see the notes after them.", "values": {"sites": {"Ba": {"Vzz_1e21_V_per_m2": -2.31, "asymmetry": 0.0, "isotope": "137Ba", "quadrupole_coupling_size_MHz": 13.2, "highest_NQR_line_MHz": 6.6}, "Ca": {"Vzz_1e21_V_per_m2": -4.94, "asymmetry": 0.11, "isotope": "43Ca", "quadrupole_coupling_size_MHz": 4.88, "highest_NQR_line_MHz": 1.04}, "La": {"Vzz_1e21_V_per_m2": 18.8, "asymmetry": 0.0, "Vzz_axis": "along c (towards a neighbouring Ru)", "isotope": "139La", "quadrupole_coupling_size_MHz": 93.6, "highest_NQR_line_MHz": 20.0}, "Ru": {"Vzz_1e21_V_per_m2": 11.2, "asymmetry": 0.0, "isotope": "101Ru", "quadrupole_coupling_size_MHz": 125, "highest_NQR_line_MHz": 37.4}}}, "structure": {"cell": {"a": 5.984, "c": 5.214}, "sites": [["Ba", "1a", 0, 0, 0], ["Ca", "2e", 0, 0.5, 0.5], ["La", "1c", 0.5, 0.5, 0], ["Ru", "1d", 0.5, 0.5, 0.5]], "relaxed_in": "r²SCAN", "starting_structure": "a calculated one from the Alexandria database"}, "ground_state": {"method": "r²SCAN", "program": "dft", "energy_above_hull_meV_per_atom": 72, "magnetic_order": "ferromagnetic", "kind_of_order_is_decided_in_this_method": false}, "notes_on_the_results": {"notes": ["At Ba, Ca and Ru, a coarser mesh of k-points may change the gradient by up to a quarter, or by 0.04 × 10²¹ V/m² where it is small.", "The remaining notes are on the crystal's structure and ground state.", "The magnetic order is undecided, since the lowest states are too close to rank with confidence."]}, "run_times": {"this_property": ["r²SCAN single point with electric field gradients (5 atoms, 2,178 k-points, spin-polarised): 50 s on 16 vCPUs (AMD EPYC).", "r²SCAN single point with electric field gradients (5 atoms, 972 k-points, spin-polarised): 79 s on 4 vCPUs (AMD EPYC).", "Together these used 19 vCPU-minutes."]}}